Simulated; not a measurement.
{"formula": "Cu4SnP10", "space_group": "R3m", "property": "point defect", "of": {"defect": "S on P's site", "site": ["P", "9b", 0.1631, 0.8369, 0.832]}, "method": {"name": "DD-RSH-CAM supercell at one k-point, with the atoms held where r²SCAN left them after a search in PBEsol, and corrected for its size", "program": "VASP 6.6.1, with our DFT code for the band gap and the permittivities, and pydefect 0.10.1 for the correction", "known_error": "Seventeen donors' levels were 0.19 eV from measured ones on average, but the six deeper than 0.1 eV were 0.4 off and the worst 1.7."}, "notes": ["VASP then ran DD-RSH-CAM on two of the defect's structures and on the perfect cell, with the atoms held. Those are the states that were stable in r²SCAN or might become so, and the hybrid hasn't tested any other charge. The valence-band top is the perfect cell's highest level, moved by r²SCAN's step from its k-point to the true top, and the gap of 1.0 eV is DD-RSH-CAM's by our DFT code. These values leave out spin–orbit coupling, which hardly changes the ground state's gap. DD-RSH-CAM's share of exact exchange falls from 100% at short range to 7% at long range, which is the inverse of the crystal's electronic permittivity, and is half way between at 0.4 Å. In our tests DD-RSH-CAM gives Cu₂O its measured gap, but makes those of CuCl, CuBr and CuI 0.5 to 0.8 eV too wide.", "Only the nearest neighbours are listed, so longer bonds may be left out.", "A shallow level's depth isn't the hybrid's own, since the model takes its mass and permittivity from the study in r²SCAN."], "caution": "Some of these results are doubtful; see the notes after them.", "values": {"host_band_gap_eV": 0.98, "stable_charges": [1, 0], "transition_levels": [{"charges": "+1/0", "above_valence_band_eV": 0.97, "below_conduction_band_eV": 0.01, "kind": "shallow donor"}]}, "structure": {"cell": {"a": 7.276, "c": 17.762}, "sites": [["Cu", "3a", 0, 0, 0], ["Cu", "9b", 0.1632, 0.8368, 0.2067], ["Sn", "3a", 0, 0, 0.4279], ["P", "3a", 0, 0, 0.873], ["P", "9b", 0.1631, 0.8369, 0.832], ["P", "9b", 0.1647, 0.8353, 0.7092], ["P", "9b", 0.1713, 0.8287, 0.3326]], "relaxed_in": "r²SCAN", "starting_structure": "a calculated one from the Materials Project"}, "ground_state": {"method": "r²SCAN", "program": "our DFT code", "energy_above_hull_meV_per_atom": 0, "magnetic_order": "none"}, "notes_on_the_results": {"notes": ["Charges from +1 to −1 were calculated, in a supercell of 60 atoms whose images lie 10.3 Å apart. There, at one mean-value k-point, away from Γ, VASP relaxed 13 defect structures with PBEsol, and then, with r²SCAN, the best at each charge that the defect held. A relaxation stops, often at its first step in the second functional, once it is predicted to gain under 4 meV more in the first or 8 meV in the second, and that gain is counted. One that runs out of steps may have up to 50 meV left. The size correction (after Kumagai and Oba) uses a static permittivity of 15.1 to 16.4 by axis. Of three sites it is on the one that is lowest at a charge of +1, by 0.11 and 0.46 eV in PBEsol. Its other charges were started only there, and on another site its levels may differ. Of the four sites that P has, only three were calculated.", "As the Fermi level rises through the gap, the defect's charge goes from +1 to 0. (+1/0) is shallow: no deeper state of its electron was found, and a hydrogen-like model with a calculated band mass of 0.22 free-electron masses binds it by roughly 0.012 eV. No negative state was found to be stable in the gap.", "Counting from the valence-band top, the study from r²SCAN's energies, in HSE06's gap of 1.0 eV, has (+1/0) shallow, about 0.012 eV from the conduction-band bottom by a hydrogen-like model.", "At a charge of +1, it has 2 P at 2.21 Å and 2 Cu at 2.28 Å, where P had 2 P at 2.18 Å and 2 Cu at 2.23 Å.", "In DD-RSH-CAM some of the charge is in a band at a charge of 0, so that state is left out.", "At a charge of +1, DD-RSH-CAM leaves a force of 0.8 eV/Å, net of any in the perfect cell, on an atom, so that state might gain up to some tenths of an eV by relaxing.", "These further numbers aren't settled. A state at a charge of 0 isn't counted, since some of the charge is in a band. If it is counted, then by DD-RSH-CAM's own states, at +1 and 0, (+1/0) lies 0.29 eV inside the conduction band. The energy of so spread an electron depends on the cell. At its one k-point, the perfect crystal's lowest empty level lies 0.61 eV above the conduction-band bottom, and the electron gains up to 0.13 eV by exchange with itself.", "The remaining notes are on the crystal's structure and ground state.", "At its size, the gap in r²SCAN is typically 20 to 40% too narrow, by our tests, and can be under half the real one."]}, "run_times": {"this_property": ["Our DFT code, r²SCAN DFPT permittivity and Born charges with their ground state (15 atoms, 108 k-points, 6×6×6 k-mesh for the density and further k-points of its own for the field's response): 98 s on 16 vCPUs (AMD EPYC).", "Our DFT code, RPA@r²SCAN dielectric matrix at one q-point with its ground state (15 atoms, 4 k-points, 1,132 empty bands, 150 eV screening cutoff): 30 s on 16 vCPUs (AMD EPYC).", "Our DFT code, DD-RSH-CAM single point (15 atoms, 4×4×4 k-mesh): 72 s on 16 vCPUs (AMD EPYC).", "Our DFT code, DD-RSH-CAM's screened stand-in single point with band energies (15 atoms, 4×4×4 k-mesh, bands at 2 k-points): 1.9 min on 16 vCPUs (AMD EPYC).", "Our DFT code, r²SCAN single point (15 atoms, 50 k-points): 9 s on 4 vCPUs (Intel Xeon Platinum 8488C).", "Our DFT code, HSE06 single point with band energies (15 atoms, 4×4×4 k-mesh, bands at 2 k-points): 75 s on 16 vCPUs (AMD EPYC).", "Our DFT code, r²SCAN single point with band energies (15 atoms, 4×4×4 k-mesh, bands at 4 k-points): 8 s on 4 vCPUs (AMD EPYC).", "Our DFT code, r²SCAN DFPT Γ-point phonons, permittivity and Born charges with their ground state (15 atoms, 108 k-points, 6×6×6 k-mesh for the density and further k-points of its own for the field's response): 2.6 min on 16 vCPUs (AMD EPYC).", "pydefect, finite-size charge corrections, 13 runs: 2 to 3 s each on 4 vCPUs, summing to 32 s.", "Its runs, timed or not, include those on the perfect crystal, and the semilocal search for the defect's structures."]}}